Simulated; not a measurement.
{"formula": "RbBSe3", "space_group": "P2_1/c", "property": "point defect", "of": {"defect": "interstitial H"}, "method": {"name": "DD-RSH-CAM supercell at one k-point, with the atoms held where r²SCAN+rVV10 left them after a search in PBEsol, and corrected for its size", "program": "VASP 6.6.1, with our DFT code for the band gap and the permittivities, and pydefect 0.10.1 for the correction"}, "notes": ["Charges from +1 to −1 were calculated, in a supercell of 60 atoms whose images lie 10.6 Å apart. There, at one mean-value k-point, away from Γ, VASP relaxed eleven defect structures with PBEsol, and then, with r²SCAN+rVV10, the best at each charge that the defect held. A relaxation stops, often at its first step in the second functional, once it is predicted to gain under 4 meV more in the first or 8 meV in the second, and that gain is counted. One that runs out of steps may have up to 50 meV left. The size correction (after Kumagai and Oba) uses a static permittivity of 6.1 to 9.7 by axis.", "VASP then ran DD-RSH-CAM on four of the defect's structures and on the perfect cell, with the atoms held. Those are the states that were stable in r²SCAN or might become so, and the hybrid hasn't tested any other charge. The valence-band top is the perfect cell's highest level, moved by r²SCAN's step from its k-point to the true top, and the gap of 3.3 eV is DD-RSH-CAM's by our DFT code. DD-RSH-CAM's share of exact exchange falls from 100% at short range to 22% at long range, which is the inverse of the crystal's electronic permittivity, and is half way between at 0.4 Å.", "Only its likeliest places were calculated, so a lower one may have been missed. Only the nearest neighbours are listed, so longer bonds may be left out.", "The remaining notes are on the crystal's structure and ground state.", "The gap in r²SCAN+rVV10 is typically 20 to 30% too narrow, by our tests."], "caution": "Some of these results are doubtful; see the notes after them.", "values": {"host_band_gap_eV": 3.28, "stable_charges": [1, 0, -1], "transition_levels": [{"charges": "+1/0", "above_valence_band_eV": 1.25, "below_conduction_band_eV": 2.03}, {"charges": "0/-1", "above_valence_band_eV": 1.41, "below_conduction_band_eV": 1.87}]}, "structure": {"cell": {"a": 7.211, "b": 12.312, "c": 6.169, "beta": 105.11}, "sites": [["Rb", "4e", 0.2437, 0.0764, 0.2948], ["B", "4e", 0.1982, 0.7294, 0.1789], ["Se", "4e", 0.0353, 0.6921, 0.8633], ["Se", "4e", 0.2969, 0.5872, 0.3384], ["Se", "4e", 0.4427, 0.6805, 0.6767]], "relaxed_in": "r²SCAN+rVV10", "starting_structure": "a measured one from the Crystallography Open Database"}, "ground_state": {"method": "r²SCAN+rVV10", "program": "our DFT code", "energy_above_hull_meV_per_atom": 0, "magnetic_order": "none"}, "notes_on_the_results": {"notes": ["As the Fermi level rises through the gap, the defect's charge goes from +1 to 0, then −1. (+1/0) lies 1.25 eV above the valence-band top and 2.03 eV below the conduction-band bottom. (0/−1) lies 1.41 eV above the valence-band top and 1.87 eV below the conduction-band bottom.", "Counting from the valence-band top, the study from r²SCAN+rVV10's energies, in HSE06's gap of 2.5 eV, has (+1/0) at 0.65 eV; (0/−1) at 0.75 eV. That puts (+1/0) 1.85 eV and (0/−1) 1.75 eV below HSE06's conduction-band bottom. That study's energy at a charge of 0 isn't plain r²SCAN's, whose self-interaction tends to spread a carrier. The trapped hole's energy is taken from its orbital, as calculated in the same structure without that carrier.", "At a charge of +1, it has 1 Se at 1.47 Å. At a charge of 0, with one unpaired electron and 83% of the atoms' spin on two Se, it has 1 Se at 1.49 Å. At a charge of −1, it has 1 Se at 1.51 Å, and one Se atom has moved 0.7 Å towards it.", "With self-interaction taken out, the study in r²SCAN traps a hole 0.75 eV from the valence-band top, at a charge of 0. Methods can differ by half an eV or more on such a carrier, even on one structure.", "The charge 0 is stable by only 0.08 eV, which is within this method's error, so it may not be stable at all."], "on_the_method": {"known_error": "This sort of defect wasn't checked systematically, but donors' levels deeper than 0.1 eV were 0.4 eV from measured ones on average, and anion vacancies' 0.2 eV."}}, "run_times": {"this_property": ["Our DFT code, r²SCAN DFPT permittivity and Born charges with their ground state (20 atoms, 40 k-points, further k-points of its own for the field's response): 66 s on 16 vCPUs (Intel Xeon).", "Our DFT code, RPA@r²SCAN dielectric matrix at one q-point with its ground state (20 atoms, 2 k-points, 2,205 empty bands, 100 eV screening cutoff): 3.9 min on 16 vCPUs (Intel Xeon).", "Our DFT code, DD-RSH-CAM single point (20 atoms, 18 k-points): 2.1 min on 32 vCPUs (Intel Xeon).", "Our DFT code, DD-RSH-CAM's screened stand-in single point with band energies (20 atoms, 18 k-points, bands at 4 k-points): 5.6 min on 32 vCPUs (Intel Xeon).", "Our DFT code, r²SCAN single point (20 atoms, 18 k-points): 28 s on 4 vCPUs (AMD EPYC).", "Our DFT code, r²SCAN single point (20 atoms, 90 k-points): 13 s on 16 vCPUs (AMD EPYC).", "Our DFT code, r²SCAN single point with band energies, 3 runs (20 atoms, 18 k-points): from 12 s (bands at 24 k-points) to 17 s (bands at 60 k-points) on 16 vCPUs (AMD EPYC), summing to 42 s.", "Our DFT code, r²SCAN single point with band energies (20 atoms, 18 k-points, bands at 12 k-points): 42 s on 4 vCPUs (AMD EPYC).", "Our DFT code, HSE06 single point with band energies (20 atoms, 18 k-points, bands at 4 k-points): 1.8 min on 32 vCPUs (AMD EPYC).", "Our DFT code, r²SCAN single point with band energies (20 atoms, 40 k-points, bands at 4 k-points): 18 s on 4 vCPUs (AMD EPYC).", "Our DFT code, r²SCAN DFPT Γ-point phonons, permittivity and Born charges with their ground state (20 atoms, 40 k-points, further k-points of its own for the field's response): 3.2 min on 16 vCPUs (Intel Xeon).", "pydefect, finite-size charge corrections, 30 runs: 2 to 4 s each on 4 vCPUs (AMD EPYC), summing to 74 s.", "Its runs, timed or not, include those on the perfect crystal, and the semilocal search for the defect's structures."]}}